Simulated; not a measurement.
{"material": "amorphous Sc₀.₉Al₀.₁O₁.₅ on 4H-SiC", "family": "amorphous insulators on GaN and silicon carbide", "design": {"channel": "4H-SiC", "host": "Sc", "guest": "Al", "share": 0.1, "nitrogen": 0}, "what": "one periodic stack of partly crystallised Sc₀.₉Al₀.₁O₁.₅ and 4H-SiC(0001), with two interfaces", "formula": "Al4Sc36C120H24O72Si120", "method": "Quenched from the melt with the learned potential PET-MAD, and partly relaxed in r²SCAN with the channel's inner planes held. The barriers use this stack's line-up, HSE06 edges for the channel, and dielectric-dependent PBE0 edges for the vibrating glass. The channel is two mirrored halves, whose backs are capped with hydrogen and face each other across a gap.", "check_against_measurements": {"summary": "Barriers for holes were compared with 18 photoemission values from three groups, mostly of simple oxides on GaN. A change of insulator within one group's values was 0.63 eV off, against 1.03 eV for predicting no change, but among the metal oxides alone it was hardly better than predicting no change. Barriers for electrons failed the same check (1.6 eV off, no better than no change), and oxynitrides, the interface's own dipole and the other properties are unchecked.", "properties": {"barrier for holes": {"bar": "missed, with an error in a change of 0.63 eV, where 0.5 was allowed and predicting no change gives 1.03", "least_change_taken_as_resolved": "0.65 eV"}}, "failed": {"barrier for electrons": "an error in a change of 1.63 eV, against a bar of 0.50 and 1.60 for predicting no change"}}, "known_limit": "Against 12 measured cases on GaN and SiC, ten of this method's conduction edges were within about 0.8 eV, as often high as low. MgO's was about 3 eV too low, and that of an oxide of Al and Ti 1.5 eV too high. So a change in the barrier for electrons between insulators was no better than predicting none.", "caveats": ["By our own rule, a cell is partly crystallised if its cations' strongest Bragg peak is over half a perfect crystal's. Glassy ones have 0.15 to 0.4 of it, and some lie between.", "The hybrid's gaps of these glasses can miss those of real films by about 2 eV either way. Silica's is 9.9 eV against a measured 8.9 (Afanas'ev and Stesmans, 2000), and MgO's barriers on GaN are 2.3 eV for holes and 0.1 for electrons, against a measured 1.2 and 2.8 (Supardan and colleagues, 2019)."], "quench_ps": 13.8, "partly_crystallised": true, "strongest_bragg_peak_of_the_cations": 0.572, "barriers_ev": {"electrons": 0.382, "holes": 2.441}, "r2scan_gap_at_one_k_point_ev": 2.79, "largest_force_left_ev_angstrom": 0.123, "structure_from_learned_potential": {"lattice_angstrom": [[9.228, 5.328, 0.0], [-9.228, 5.328, 0.0], [0.0, 0.0, 43.314]], "sites_fractional": [["Si", 1.0, 0.502, 0.6333], ["Si", 0.1654, 0.8347, 0.6332], ["Si", 0.0001, 0.0011, 0.633], ["Si", 0.1662, 0.3358, 0.6337], ["Si", 0.3342, 0.6707, 0.6331], ["Si", 0.3313, 0.1712, 0.6327], ["Si", 0.4944, 0.5009, 0.6337], ["Si", 0.6671, 0.8374, 0.633], ["Si", 0.5021, 0.0064, 0.6329], ["Si", 0.6681, 0.3374, 0.6326], ["Si", 0.8331, 0.6684, 0.6332], ["Si", 0.8343, 0.1705, 0.6324], ["C", 0.1677, 0.6699, 0.6187], ["C", 0.3328, 0.0032, 0.6192], ["C", 0.1651, 0.1679, 0.6183], ["C", 0.3318, 0.5035, 0.6182], ["C", 0.5011, 0.8381, 0.6187], ["C", 0.4987, 0.3363, 0.6186], ["C", 0.6646, 0.6678, 0.6196], ["C", 0.8339, 0.0015, 0.6185], ["C", 0.6669, 0.1698, 0.6178], ["C", 0.8338, 0.5032, 0.6182], ["C", 0.9999, 0.8345, 0.6183], ["C", 0.0008, 0.3361, 0.6186], ["Si", 0.1668, 0.6671, 0.5749], ["Si", 0.3332, 0.0005, 0.5749], ["Si", 0.1662, 0.1668, 0.5748], ["Si", 0.3329, 0.5006, 0.5748], ["Si", 0.5003, 0.8342, 0.5748], ["Si", 0.4996, 0.334, 0.5749], ["Si", 0.666, 0.6666, 0.5751], ["Si", 0.8334, 0.0001, 0.5748], ["Si", 0.6666, 0.1671, 0.5746], ["Si", 0.8335, 0.5006, 0.5748], ["Si", 0.0, 0.8333, 0.5747], ["Si", 0.0003, 0.3339, 0.575], ["C", 0.1667, 0.5, 0.5602], ["C", 0.3333, 0.8333, 0.5602], ["C", 0.1667, 1.0, 0.5602], ["C", 0.3333, 0.3333, 0.5602], ["C", 0.5, 0.6667, 0.5602], ["C", 0.5, 0.1667, 0.5602], ["C", 0.6667, 0.5, 0.5602], ["C", 0.8333, 0.8333, 0.5602], ["C", 0.6667, 1.0, 0.5602], ["C", 0.8333, 0.3333, 0.5602], ["C", 0.0, 0.6667, 0.5602], ["C", 0.0, 0.1667, 0.5602], ["Si", 0.1667, 0.5, 0.5164], ["Si", 0.3333, 0.8333, 0.5164], ["Si", 0.1667, 1.0, 0.5164], ["Si", 0.3333, 0.3333, 0.5164], ["Si", 0.5, 0.6667, 0.5164], ["Si", 0.5, 0.1667, 0.5164], ["Si", 0.6667, 0.5, 0.5164], ["Si", 0.8333, 0.8333, 0.5164], ["Si", 0.6667, 1.0, 0.5164], ["Si", 0.8333, 0.3333, 0.5164], ["Si", 0.0, 0.6667, 0.5164], ["Si", 0.0, 0.1667, 0.5164], ["C", 0.1667, 0.6667, 0.5019], ["C", 0.3333, 0.0, 0.5019], ["C", 0.1667, 0.1667, 0.5019], ["C", 0.3333, 0.5, 0.5019], ["C", 0.5, 0.8333, 0.5019], ["C", 0.5, 0.3333, 0.5019], ["C", 0.6667, 0.6667, 0.5019], ["C", 0.8333, 0.0, 0.5019], ["C", 0.6667, 0.1667, 0.5019], ["C", 0.8333, 0.5, 0.5019], ["C", 0.0, 0.8333, 0.5019], ["C", 0.0, 0.3333, 0.5019], ["Si", 0.1667, 0.6667, 0.4583], ["Si", 0.3333, 0.0, 0.4583], ["Si", 0.1667, 0.1667, 0.4583], ["Si", 0.3333, 0.5, 0.4583], ["Si", 0.5, 0.8333, 0.4583], ["Si", 0.5, 0.3333, 0.4583], ["Si", 0.6667, 0.6667, 0.4583], ["Si", 0.8333, 0.0, 0.4583], ["Si", 0.6667, 0.1667, 0.4583], ["Si", 0.8333, 0.5, 0.4583], ["Si", 0.0, 0.8333, 0.4583], ["Si", 0.0, 0.3333, 0.4583], ["C", 1.0, 0.5, 0.4439], ["C", 0.1667, 0.8333, 0.4439], ["C", 0.0, 0.0, 0.4439], ["C", 0.1667, 0.3333, 0.4439], ["C", 0.3333, 0.6667, 0.4439], ["C", 0.3333, 0.1667, 0.4439], ["C", 0.5, 0.5, 0.4439], ["C", 0.6667, 0.8333, 0.4439], ["C", 0.5, 1.0, 0.4439], ["C", 0.6667, 0.3333, 0.4439], ["C", 0.8333, 0.6667, 0.4439], ["C", 0.8333, 0.1667, 0.4439], ["Si", 1.0, 0.5, 0.4002], ["Si", 0.1667, 0.8333, 0.4002], ["Si", 0.0, 0.0, 0.4002], ["Si", 0.1667, 0.3333, 0.4002], ["Si", 0.3333, 0.6667, 0.4002], ["Si", 0.3333, 0.1667, 0.4002], ["Si", 0.5, 0.5, 0.4002], ["Si", 0.6667, 0.8333, 0.4002], ["Si", 0.5, 1.0, 0.4002], ["Si", 0.6667, 0.3333, 0.4002], ["Si", 0.8333, 0.6667, 0.4002], ["Si", 0.8333, 0.1667, 0.4002], ["C", 0.1667, 0.6667, 0.3856], ["C", 0.3333, 0.0, 0.3856], ["C", 0.1667, 0.1667, 0.3856], ["C", 0.3333, 0.5, 0.3856], ["C", 0.5, 0.8333, 0.3856], ["C", 0.5, 0.3333, 0.3856], ["C", 0.6667, 0.6667, 0.3856], ["C", 0.8333, 0.0, 0.3856], ["C", 0.6667, 0.1667, 0.3856], ["C", 0.8333, 0.5, 0.3856], ["C", 0.0, 0.8333, 0.3856], ["C", 0.0, 0.3333, 0.3856], ["H", 0.1667, 0.6667, 0.3609], ["H", 0.3333, 0.0, 0.3609], ["H", 0.1667, 0.1667, 0.3609], ["H", 0.3333, 0.5, 0.3609], ["H", 0.5, 0.8333, 0.3609], ["H", 0.5, 0.3333, 0.3609], ["H", 0.6667, 0.6667, 0.3609], ["H", 0.8333, 0.0, 0.3609], ["H", 0.6667, 0.1667, 0.3609], ["H", 0.8333, 0.5, 0.3609], ["H", 0.0, 0.8333, 0.3609], ["H", 0.0, 0.3333, 0.3609], ["Si", 0.0007, 0.4968, 0.0005], ["Si", 0.1699, 0.8294, 0.9991], ["Si", 0.0017, 0.9992, 0.9992], ["Si", 0.1664, 0.3317, 0.9993], ["Si", 0.334, 0.668, 0.9996], ["Si", 0.3291, 0.1608, 0.0006], ["Si", 0.5014, 0.4999, 0.0026], ["Si", 0.666, 0.829, 0.9994], ["Si", 0.5022, 0.9995, 0.9985], ["Si", 0.6625, 0.3308, 0.0], ["Si", 0.8343, 0.6635, 0.9998], ["Si", 0.8337, 0.1681, 0.9979], ["C", 0.1675, 0.6651, 0.0147], ["C", 0.3344, 0.9969, 0.014], ["C", 0.1654, 0.1645, 0.0145], ["C", 0.3326, 0.5003, 0.0142], ["C", 0.5017, 0.8335, 0.0141], ["C", 0.4962, 0.3292, 0.0151], ["C", 0.6698, 0.6663, 0.0153], ["C", 0.8337, 0.9995, 0.0127], ["C", 0.6671, 0.1656, 0.0134], ["C", 0.8317, 0.4967, 0.0143], ["C", 0.0028, 0.8324, 0.0133], ["C", 0.9994, 0.3301, 0.0144], ["Si", 0.167, 0.6667, 0.0581], ["Si", 0.3335, 0.9992, 0.0579], ["Si", 0.1661, 0.1662, 0.0581], ["Si", 0.3326, 0.5002, 0.058], ["Si", 0.5004, 0.8336, 0.0578], ["Si", 0.4992, 0.3323, 0.0584], ["Si", 0.6676, 0.6671, 0.0585], ["Si", 0.8335, 0.0003, 0.0573], ["Si", 0.6669, 0.1663, 0.0576], ["Si", 0.8328, 0.4994, 0.058], ["Si", 0.0008, 0.8334, 0.0576], ["Si", 0.9996, 0.3324, 0.0579], ["C", 0.1667, 0.5, 0.0725], ["C", 0.3333, 0.8333, 0.0725], ["C", 0.1667, 1.0, 0.0725], ["C", 0.3333, 0.3333, 0.0725], ["C", 0.5, 0.6667, 0.0725], ["C", 0.5, 0.1667, 0.0725], ["C", 0.6667, 0.5, 0.0725], ["C", 0.8333, 0.8333, 0.0725], ["C", 0.6667, 1.0, 0.0725], ["C", 0.8333, 0.3333, 0.0725], ["C", 0.0, 0.6667, 0.0725], ["C", 0.0, 0.1667, 0.0725], ["Si", 0.1667, 0.5, 0.1163], ["Si", 0.3333, 0.8333, 0.1163], ["Si", 0.1667, 1.0, 0.1163], ["Si", 0.3333, 0.3333, 0.1163], ["Si", 0.5, 0.6667, 0.1163], ["Si", 0.5, 0.1667, 0.1163], ["Si", 0.6667, 0.5, 0.1163], ["Si", 0.8333, 0.8333, 0.1163], ["Si", 0.6667, 1.0, 0.1163], ["Si", 0.8333, 0.3333, 0.1163], ["Si", 0.0, 0.6667, 0.1163], ["Si", 0.0, 0.1667, 0.1163], ["C", 0.1667, 0.6667, 0.1308], ["C", 0.3333, 0.0, 0.1308], ["C", 0.1667, 0.1667, 0.1308], ["C", 0.3333, 0.5, 0.1308], ["C", 0.5, 0.8333, 0.1308], ["C", 0.5, 0.3333, 0.1308], ["C", 0.6667, 0.6667, 0.1308], ["C", 0.8333, 0.0, 0.1308], ["C", 0.6667, 0.1667, 0.1308], ["C", 0.8333, 0.5, 0.1308], ["C", 0.0, 0.8333, 0.1308], ["C", 0.0, 0.3333, 0.1308], ["Si", 0.1667, 0.6667, 0.1744], ["Si", 0.3333, 0.0, 0.1744], ["Si", 0.1667, 0.1667, 0.1744], ["Si", 0.3333, 0.5, 0.1744], ["Si", 0.5, 0.8333, 0.1744], ["Si", 0.5, 0.3333, 0.1744], ["Si", 0.6667, 0.6667, 0.1744], ["Si", 0.8333, 0.0, 0.1744], ["Si", 0.6667, 0.1667, 0.1744], ["Si", 0.8333, 0.5, 0.1744], ["Si", 0.0, 0.8333, 0.1744], ["Si", 0.0, 0.3333, 0.1744], ["C", 1.0, 0.5, 0.1888], ["C", 0.1667, 0.8333, 0.1888], ["C", 0.0, 0.0, 0.1888], ["C", 0.1667, 0.3333, 0.1888], ["C", 0.3333, 0.6667, 0.1888], ["C", 0.3333, 0.1667, 0.1888], ["C", 0.5, 0.5, 0.1888], ["C", 0.6667, 0.8333, 0.1888], ["C", 0.5, 1.0, 0.1888], ["C", 0.6667, 0.3333, 0.1888], ["C", 0.8333, 0.6667, 0.1888], ["C", 0.8333, 0.1667, 0.1888], ["Si", 1.0, 0.5, 0.2325], ["Si", 0.1667, 0.8333, 0.2325], ["Si", 0.0, 0.0, 0.2325], ["Si", 0.1667, 0.3333, 0.2325], ["Si", 0.3333, 0.6667, 0.2325], ["Si", 0.3333, 0.1667, 0.2325], ["Si", 0.5, 0.5, 0.2325], ["Si", 0.6667, 0.8333, 0.2325], ["Si", 0.5, 1.0, 0.2325], ["Si", 0.6667, 0.3333, 0.2325], ["Si", 0.8333, 0.6667, 0.2325], ["Si", 0.8333, 0.1667, 0.2325], ["C", 0.1667, 0.6667, 0.2471], ["C", 0.3333, 0.0, 0.2471], ["C", 0.1667, 0.1667, 0.2471], ["C", 0.3333, 0.5, 0.2471], ["C", 0.5, 0.8333, 0.2471], ["C", 0.5, 0.3333, 0.2471], ["C", 0.6667, 0.6667, 0.2471], ["C", 0.8333, 0.0, 0.2471], ["C", 0.6667, 0.1667, 0.2471], ["C", 0.8333, 0.5, 0.2471], ["C", 0.0, 0.8333, 0.2471], ["C", 0.0, 0.3333, 0.2471], ["H", 0.1667, 0.6667, 0.2718], ["H", 0.3333, 0.0, 0.2718], ["H", 0.1667, 0.1667, 0.2718], ["H", 0.3333, 0.5, 0.2718], ["H", 0.5, 0.8333, 0.2718], ["H", 0.5, 0.3333, 0.2718], ["H", 0.6667, 0.6667, 0.2718], ["H", 0.8333, 0.0, 0.2718], ["H", 0.6667, 0.1667, 0.2718], ["H", 0.8333, 0.5, 0.2718], ["H", 0.0, 0.8333, 0.2718], ["H", 0.0, 0.3333, 0.2718], ["O", 0.3482, 0.6884, 0.6712], ["Sc", 0.156, 0.4118, 0.8184], ["O", 0.8265, 0.1637, 0.6696], ["Sc", 0.7077, 0.5972, 0.7612], ["O", 0.8836, 0.6811, 0.792], ["Sc", 0.4913, 0.6596, 0.7013], ["O", 0.3334, 0.6059, 0.7947], ["O", 0.5065, 0.8494, 0.7231], ["O", 0.8334, 0.1753, 0.9594], ["O", 0.3574, 0.1687, 0.8474], ["O", 0.8114, 0.0238, 0.843], ["O", 0.6654, 0.6942, 0.7267], ["Sc", 0.3405, 0.7925, 0.8074], ["O", 0.8175, 0.9981, 0.7259], ["O", 0.1665, 0.8367, 0.6719], ["O", 0.4449, 0.7761, 0.909], ["Sc", 0.9485, 0.4228, 0.8774], ["Sc", 0.8328, 0.8378, 0.7001], ["O", 0.6061, 0.1851, 0.8372], ["O", 0.9994, 0.8308, 0.7244], ["O", 0.1842, 0.8271, 0.9604], ["Sc", 0.8605, 0.867, 0.8132], ["O", 0.8094, 0.0965, 0.7806], ["O", 0.3796, 0.1931, 0.7843], ["O", 0.2414, 0.906, 0.7863], ["Sc", 0.0698, 0.7759, 0.868], ["O", 0.2487, 0.8058, 0.847], ["O", 0.9471, 0.3722, 0.8302], ["Sc", 0.9966, 0.0943, 0.8691], ["O", 0.8176, 0.4259, 0.9093], ["O", 0.6743, 0.7666, 0.7874], ["O", 0.1583, 0.6851, 0.729], ["O", 0.6647, 0.3366, 0.6698], ["Sc", 0.0659, 0.7593, 0.7638], ["Sc", 0.9909, 0.1551, 0.7541], ["Sc", 0.3514, 0.3477, 0.7585], ["O", 0.3172, 0.1498, 0.9623], ["O", 0.5076, 0.5028, 0.9652], ["O", 0.8396, 0.6788, 0.6713], ["Sc", 0.4625, 0.3267, 0.9386], ["O", 0.3042, 0.9305, 0.907], ["Al", 0.3106, 0.344, 0.696], ["Sc", 0.7043, 0.5841, 0.8728], ["O", 0.6621, 0.8092, 0.9617], ["O", 0.6318, 0.0641, 0.8934], ["O", 0.0001, 0.5115, 0.6704], ["O", 0.4717, 0.496, 0.6716], ["Sc", 0.4637, 0.0838, 0.8746], ["O", 0.5291, 0.4759, 0.7867], ["Sc", 0.3217, 0.3268, 0.8709], ["Sc", 0.1764, 0.9928, 0.9296], ["Sc", 0.1629, 0.5104, 0.7513], ["O", 0.3236, 0.4911, 0.7254], ["O", 0.0049, 0.9992, 0.9602], ["Sc", 0.5334, 0.3085, 0.8175], ["O", 0.9618, 0.3442, 0.7435], ["O", 0.7539, 0.3715, 0.7895], ["O", 0.8916, 0.58, 0.85], ["Al", 0.7986, 0.3472, 0.7492], ["O", 0.5206, 0.2366, 0.9059], ["O", 0.2894, 0.5032, 0.8549], ["O", 0.1766, 0.3335, 0.6706], ["O", 0.6398, 0.3217, 0.9625], ["Sc", 0.1926, 0.0704, 0.8137], ["O", 0.1649, 0.1448, 0.9026], ["O", 0.0006, 0.99, 0.6711], ["O", 0.1497, 0.2301, 0.837], ["O", 0.8562, 0.9884, 0.9053], ["O", 0.4596, 0.3422, 0.7216], ["Sc", 0.6853, 0.2117, 0.9284], ["O", 0.5289, 0.4548, 0.8482], ["Sc", 0.3269, 0.8314, 0.6999], ["O", 0.0231, 0.0123, 0.7846], ["O", 0.5031, 0.0134, 0.6718], ["Sc", 0.9678, 0.6088, 0.9333], ["Sc", 0.6609, 0.8965, 0.8787], ["O", 0.489, 0.7899, 0.8441], ["Sc", 0.3102, 0.6864, 0.8737], ["O", 0.0049, 0.501, 0.9635], ["Al", 0.3622, 0.8469, 0.9381], ["Sc", 0.1613, 0.0173, 0.7019], ["Sc", 0.6536, 0.9071, 0.7609], ["Sc", 0.4295, 0.0543, 0.7629], ["O", 0.7156, 0.734, 0.8464], ["O", 0.0779, 0.5923, 0.7892], ["O", 0.5147, 0.9518, 0.7855], ["Sc", 0.829, 0.8267, 0.9339], ["O", 0.6645, 0.6969, 0.9056], ["O", 0.16, 0.3219, 0.962], ["O", 0.8269, 0.5185, 0.7352], ["O", 0.0357, 0.9289, 0.8452], ["O", 0.6419, 0.1862, 0.733], ["Sc", 0.7666, 0.165, 0.819], ["Al", 0.908, 0.5223, 0.8101], ["Sc", 0.0094, 0.1896, 0.933], ["O", 0.3279, 0.1791, 0.6716], ["O", 0.1028, 0.6164, 0.8939], ["Sc", 0.5183, 0.629, 0.8206], ["O", 0.3448, 0.6867, 0.9616], ["O", 0.9956, 0.275, 0.8924], ["Sc", 0.9676, 0.6292, 0.6991], ["O", 0.3381, 0.0128, 0.7213], ["O", 0.1783, 0.1907, 0.7248], ["O", 0.4998, 0.9972, 0.9601], ["O", 0.1633, 0.3332, 0.7766], ["Sc", 0.6857, 0.0391, 0.6983], ["O", 0.4086, 0.4414, 0.9097], ["Sc", 0.5161, 0.2178, 0.6989], ["O", 0.6677, 0.8408, 0.6719], ["O", 0.99, 0.8, 0.9095], ["O", 0.8443, 0.6679, 0.9618], ["Sc", 0.4854, 0.6329, 0.9338]]}, "structure_after_r2scan": {"lattice_angstrom": [[9.228, 5.328, 0.0], [-9.228, 5.328, 0.0], [0.0, 0.0, 43.314]], "sites_fractional": [["Si", 0.9988, 0.5004, 0.6331], ["Si", 0.1642, 0.8331, 0.6329], ["Si", 0.999, 0.9998, 0.6328], ["Si", 0.1654, 0.3342, 0.6336], ["Si", 0.3328, 0.6685, 0.6327], ["Si", 0.3303, 0.1694, 0.6323], ["Si", 0.4935, 0.499, 0.6333], ["Si", 0.666, 0.8356, 0.6327], ["Si", 0.5007, 0.0045, 0.6327], ["Si", 0.6667, 0.3356, 0.6324], ["Si", 0.8318, 0.6669, 0.6329], ["Si", 0.8331, 0.1689, 0.6324], ["C", 0.1665, 0.6683, 0.6186], ["C", 0.3319, 0.0017, 0.6192], ["C", 0.1642, 0.1667, 0.6183], ["C", 0.331, 0.5018, 0.6181], ["C", 0.5001, 0.8365, 0.6187], ["C", 0.4979, 0.3348, 0.6186], ["C", 0.6637, 0.6664, 0.6195], ["C", 0.833, 0.0005, 0.6185], ["C", 0.6659, 0.1685, 0.6178], ["C", 0.8326, 0.5017, 0.6182], ["C", 0.9987, 0.8332, 0.6183], ["C", 0.9999, 0.3347, 0.6187], ["Si", 0.1665, 0.6667, 0.5748], ["Si", 0.333, 0.0003, 0.5749], ["Si", 0.166, 0.1665, 0.5747], ["Si", 0.3327, 0.5002, 0.5747], ["Si", 0.5003, 0.834, 0.5747], ["Si", 0.4994, 0.3337, 0.5748], ["Si", 0.6659, 0.6663, 0.575], ["Si", 0.8333, 0.9999, 0.5747], ["Si", 0.6664, 0.1668, 0.5745], ["Si", 0.8332, 0.5003, 0.5748], ["Si", 0.9999, 0.8331, 0.5747], ["Si", 0.0002, 0.3337, 0.575], ["C", 0.1667, 0.5, 0.5602], ["C", 0.3333, 0.8333, 0.5602], ["C", 0.1667, 1.0, 0.5602], ["C", 0.3333, 0.3333, 0.5602], ["C", 0.5, 0.6667, 0.5602], ["C", 0.5, 0.1667, 0.5602], ["C", 0.6667, 0.5, 0.5602], ["C", 0.8333, 0.8333, 0.5602], ["C", 0.6667, 1.0, 0.5602], ["C", 0.8333, 0.3333, 0.5602], ["C", 0.0, 0.6667, 0.5602], ["C", 0.0, 0.1667, 0.5602], ["Si", 0.1667, 0.5, 0.5164], ["Si", 0.3333, 0.8333, 0.5164], ["Si", 0.1667, 1.0, 0.5164], ["Si", 0.3333, 0.3333, 0.5164], ["Si", 0.5, 0.6667, 0.5164], ["Si", 0.5, 0.1667, 0.5164], ["Si", 0.6667, 0.5, 0.5164], ["Si", 0.8333, 0.8333, 0.5164], ["Si", 0.6667, 1.0, 0.5164], ["Si", 0.8333, 0.3333, 0.5164], ["Si", 0.0, 0.6667, 0.5164], ["Si", 0.0, 0.1667, 0.5164], ["C", 0.1667, 0.6667, 0.5019], ["C", 0.3333, 0.0, 0.5019], ["C", 0.1667, 0.1667, 0.5019], ["C", 0.3333, 0.5, 0.5019], ["C", 0.5, 0.8333, 0.5019], ["C", 0.5, 0.3333, 0.5019], ["C", 0.6667, 0.6667, 0.5019], ["C", 0.8333, 0.0, 0.5019], ["C", 0.6667, 0.1667, 0.5019], ["C", 0.8333, 0.5, 0.5019], ["C", 0.0, 0.8333, 0.5019], ["C", 0.0, 0.3333, 0.5019], ["Si", 0.1667, 0.6667, 0.4583], ["Si", 0.3333, 0.0, 0.4583], ["Si", 0.1667, 0.1667, 0.4583], ["Si", 0.3333, 0.5, 0.4583], ["Si", 0.5, 0.8333, 0.4583], ["Si", 0.5, 0.3333, 0.4583], ["Si", 0.6667, 0.6667, 0.4583], ["Si", 0.8333, 0.0, 0.4583], ["Si", 0.6667, 0.1667, 0.4583], ["Si", 0.8333, 0.5, 0.4583], ["Si", 0.0, 0.8333, 0.4583], ["Si", 0.0, 0.3333, 0.4583], ["C", 1.0, 0.5, 0.4439], ["C", 0.1667, 0.8333, 0.4439], ["C", 0.0, 0.0, 0.4439], ["C", 0.1667, 0.3333, 0.4439], ["C", 0.3333, 0.6667, 0.4439], ["C", 0.3333, 0.1667, 0.4439], ["C", 0.5, 0.5, 0.4439], ["C", 0.6667, 0.8333, 0.4439], ["C", 0.5, 1.0, 0.4439], ["C", 0.6667, 0.3333, 0.4439], ["C", 0.8333, 0.6667, 0.4439], ["C", 0.8333, 0.1667, 0.4439], ["Si", 1.0, 0.5, 0.4002], ["Si", 0.1667, 0.8333, 0.4002], ["Si", 0.0, 0.0, 0.4002], ["Si", 0.1667, 0.3333, 0.4002], ["Si", 0.3333, 0.6667, 0.4002], ["Si", 0.3333, 0.1667, 0.4002], ["Si", 0.5, 0.5, 0.4002], ["Si", 0.6667, 0.8333, 0.4002], ["Si", 0.5, 1.0, 0.4002], ["Si", 0.6667, 0.3333, 0.4002], ["Si", 0.8333, 0.6667, 0.4002], ["Si", 0.8333, 0.1667, 0.4002], ["C", 0.1667, 0.6667, 0.3856], ["C", 0.3333, 0.0, 0.3856], ["C", 0.1667, 0.1667, 0.3856], ["C", 0.3333, 0.5, 0.3856], ["C", 0.5, 0.8333, 0.3856], ["C", 0.5, 0.3333, 0.3856], ["C", 0.6667, 0.6667, 0.3856], ["C", 0.8333, 0.0, 0.3856], ["C", 0.6667, 0.1667, 0.3856], ["C", 0.8333, 0.5, 0.3856], ["C", 0.0, 0.8333, 0.3856], ["C", 0.0, 0.3333, 0.3856], ["H", 0.1667, 0.6667, 0.3609], ["H", 0.3333, 0.0, 0.3609], ["H", 0.1667, 0.1667, 0.3609], ["H", 0.3333, 0.5, 0.3609], ["H", 0.5, 0.8333, 0.3609], ["H", 0.5, 0.3333, 0.3609], ["H", 0.6667, 0.6667, 0.3609], ["H", 0.8333, 0.0, 0.3609], ["H", 0.6667, 0.1667, 0.3609], ["H", 0.8333, 0.5, 0.3609], ["H", 0.0, 0.8333, 0.3609], ["H", 0.0, 0.3333, 0.3609], ["Si", 0.0016, 0.4971, 0.0006], ["Si", 0.1703, 0.8295, 0.9993], ["Si", 0.0026, 0.9992, 0.9994], ["Si", 0.1674, 0.3321, 0.9995], ["Si", 0.3348, 0.6679, 0.9998], ["Si", 0.3299, 0.1611, 0.0007], ["Si", 0.5019, 0.4998, 0.0027], ["Si", 0.6666, 0.8288, 0.9994], ["Si", 0.5027, 0.9995, 0.9987], ["Si", 0.6638, 0.3313, 0.0002], ["Si", 0.8351, 0.6633, 0.9998], ["Si", 0.8345, 0.168, 0.9982], ["C", 0.168, 0.6651, 0.0147], ["C", 0.3349, 0.9972, 0.014], ["C", 0.1663, 0.1647, 0.0146], ["C", 0.3335, 0.5004, 0.0142], ["C", 0.5024, 0.8336, 0.014], ["C", 0.4972, 0.3295, 0.015], ["C", 0.6703, 0.6661, 0.0152], ["C", 0.8342, 0.9992, 0.0126], ["C", 0.6677, 0.1657, 0.0134], ["C", 0.8328, 0.497, 0.0143], ["C", 0.0031, 0.8323, 0.0133], ["C", 0.0003, 0.3307, 0.0144], ["Si", 0.1671, 0.6666, 0.0581], ["Si", 0.3336, 0.9992, 0.0579], ["Si", 0.1662, 0.1662, 0.0581], ["Si", 0.3327, 0.5002, 0.058], ["Si", 0.5005, 0.8336, 0.0578], ["Si", 0.4992, 0.3322, 0.0584], ["Si", 0.6677, 0.6669, 0.0584], ["Si", 0.8335, 0.0001, 0.0573], ["Si", 0.667, 0.1663, 0.0576], ["Si", 0.8329, 0.4993, 0.0579], ["Si", 0.0008, 0.8333, 0.0576], ["Si", 0.9997, 0.3325, 0.0579], ["C", 0.1667, 0.5, 0.0725], ["C", 0.3333, 0.8333, 0.0725], ["C", 0.1667, 1.0, 0.0725], ["C", 0.3333, 0.3333, 0.0725], ["C", 0.5, 0.6667, 0.0725], ["C", 0.5, 0.1667, 0.0725], ["C", 0.6667, 0.5, 0.0725], ["C", 0.8333, 0.8333, 0.0725], ["C", 0.6667, 1.0, 0.0725], ["C", 0.8333, 0.3333, 0.0725], ["C", 0.0, 0.6667, 0.0725], ["C", 0.0, 0.1667, 0.0725], ["Si", 0.1667, 0.5, 0.1163], ["Si", 0.3333, 0.8333, 0.1163], ["Si", 0.1667, 1.0, 0.1163], ["Si", 0.3333, 0.3333, 0.1163], ["Si", 0.5, 0.6667, 0.1163], ["Si", 0.5, 0.1667, 0.1163], ["Si", 0.6667, 0.5, 0.1163], ["Si", 0.8333, 0.8333, 0.1163], ["Si", 0.6667, 1.0, 0.1163], ["Si", 0.8333, 0.3333, 0.1163], ["Si", 0.0, 0.6667, 0.1163], ["Si", 0.0, 0.1667, 0.1163], ["C", 0.1667, 0.6667, 0.1308], ["C", 0.3333, 0.0, 0.1308], ["C", 0.1667, 0.1667, 0.1308], ["C", 0.3333, 0.5, 0.1308], ["C", 0.5, 0.8333, 0.1308], ["C", 0.5, 0.3333, 0.1308], ["C", 0.6667, 0.6667, 0.1308], ["C", 0.8333, 0.0, 0.1308], ["C", 0.6667, 0.1667, 0.1308], ["C", 0.8333, 0.5, 0.1308], ["C", 0.0, 0.8333, 0.1308], ["C", 0.0, 0.3333, 0.1308], ["Si", 0.1667, 0.6667, 0.1744], ["Si", 0.3333, 0.0, 0.1744], ["Si", 0.1667, 0.1667, 0.1744], ["Si", 0.3333, 0.5, 0.1744], ["Si", 0.5, 0.8333, 0.1744], ["Si", 0.5, 0.3333, 0.1744], ["Si", 0.6667, 0.6667, 0.1744], ["Si", 0.8333, 0.0, 0.1744], ["Si", 0.6667, 0.1667, 0.1744], ["Si", 0.8333, 0.5, 0.1744], ["Si", 0.0, 0.8333, 0.1744], ["Si", 0.0, 0.3333, 0.1744], ["C", 1.0, 0.5, 0.1888], ["C", 0.1667, 0.8333, 0.1888], ["C", 0.0, 0.0, 0.1888], ["C", 0.1667, 0.3333, 0.1888], ["C", 0.3333, 0.6667, 0.1888], ["C", 0.3333, 0.1667, 0.1888], ["C", 0.5, 0.5, 0.1888], ["C", 0.6667, 0.8333, 0.1888], ["C", 0.5, 1.0, 0.1888], ["C", 0.6667, 0.3333, 0.1888], ["C", 0.8333, 0.6667, 0.1888], ["C", 0.8333, 0.1667, 0.1888], ["Si", 1.0, 0.5, 0.2325], ["Si", 0.1667, 0.8333, 0.2325], ["Si", 0.0, 0.0, 0.2325], ["Si", 0.1667, 0.3333, 0.2325], ["Si", 0.3333, 0.6667, 0.2325], ["Si", 0.3333, 0.1667, 0.2325], ["Si", 0.5, 0.5, 0.2325], ["Si", 0.6667, 0.8333, 0.2325], ["Si", 0.5, 1.0, 0.2325], ["Si", 0.6667, 0.3333, 0.2325], ["Si", 0.8333, 0.6667, 0.2325], ["Si", 0.8333, 0.1667, 0.2325], ["C", 0.1667, 0.6667, 0.2471], ["C", 0.3333, 0.0, 0.2471], ["C", 0.1667, 0.1667, 0.2471], ["C", 0.3333, 0.5, 0.2471], ["C", 0.5, 0.8333, 0.2471], ["C", 0.5, 0.3333, 0.2471], ["C", 0.6667, 0.6667, 0.2471], ["C", 0.8333, 0.0, 0.2471], ["C", 0.6667, 0.1667, 0.2471], ["C", 0.8333, 0.5, 0.2471], ["C", 0.0, 0.8333, 0.2471], ["C", 0.0, 0.3333, 0.2471], ["H", 0.1667, 0.6667, 0.2718], ["H", 0.3333, 0.0, 0.2718], ["H", 0.1667, 0.1667, 0.2718], ["H", 0.3333, 0.5, 0.2718], ["H", 0.5, 0.8333, 0.2718], ["H", 0.5, 0.3333, 0.2718], ["H", 0.6667, 0.6667, 0.2718], ["H", 0.8333, 0.0, 0.2718], ["H", 0.6667, 0.1667, 0.2718], ["H", 0.8333, 0.5, 0.2718], ["H", 0.0, 0.8333, 0.2718], ["H", 0.0, 0.3333, 0.2718], ["O", 0.3456, 0.6838, 0.6708], ["Sc", 0.1642, 0.4129, 0.8182], ["O", 0.8238, 0.1612, 0.6696], ["Sc", 0.7132, 0.5988, 0.7616], ["O", 0.888, 0.6599, 0.7901], ["Sc", 0.4884, 0.6552, 0.7006], ["O", 0.3466, 0.6067, 0.795], ["O", 0.5021, 0.843, 0.7222], ["O", 0.8353, 0.1747, 0.9596], ["O", 0.3653, 0.1699, 0.8476], ["O", 0.8192, 0.0356, 0.8449], ["O", 0.6631, 0.6992, 0.7279], ["Sc", 0.3529, 0.7928, 0.8077], ["O", 0.8166, 0.9965, 0.7258], ["O", 0.1647, 0.8345, 0.6717], ["O", 0.4477, 0.7769, 0.9092], ["Sc", 0.9527, 0.4212, 0.8777], ["Sc", 0.8314, 0.8356, 0.6995], ["O", 0.6073, 0.1756, 0.8367], ["O", 0.996, 0.8254, 0.7244], ["O", 0.1848, 0.8268, 0.9604], ["Sc", 0.8583, 0.9067, 0.8131], ["O", 0.817, 0.0606, 0.7846], ["O", 0.3846, 0.1893, 0.7844], ["O", 0.2479, 0.9001, 0.7864], ["Sc", 0.0716, 0.7751, 0.8669], ["O", 0.255, 0.8077, 0.847], ["O", 0.9539, 0.3696, 0.8303], ["Sc", 0.0076, 0.0999, 0.8706], ["O", 0.8221, 0.424, 0.9095], ["O", 0.6824, 0.7604, 0.7879], ["O", 0.1535, 0.6776, 0.7285], ["O", 0.6618, 0.3332, 0.6697], ["Sc", 0.0701, 0.7566, 0.7639], ["Sc", 0.9957, 0.1469, 0.754], ["Sc", 0.356, 0.3451, 0.7587], ["O", 0.3198, 0.1508, 0.9623], ["O", 0.5071, 0.5012, 0.9652], ["O", 0.8368, 0.676, 0.6712], ["Sc", 0.4682, 0.327, 0.9388], ["O", 0.3076, 0.9294, 0.9075], ["Al", 0.3089, 0.3396, 0.6957], ["Sc", 0.7174, 0.5953, 0.8719], ["O", 0.6641, 0.8092, 0.9616], ["O", 0.6369, 0.0637, 0.894], ["O", 0.9982, 0.5089, 0.6703], ["O", 0.4716, 0.4931, 0.6715], ["Sc", 0.4681, 0.0803, 0.8751], ["O", 0.5354, 0.4707, 0.7866], ["Sc", 0.3313, 0.3299, 0.871], ["Sc", 0.1801, 0.9923, 0.9301], ["Sc", 0.1578, 0.5015, 0.7505], ["O", 0.323, 0.4866, 0.7251], ["O", 0.0072, 0.9993, 0.9603], ["Sc", 0.5374, 0.3038, 0.818], ["O", 0.9559, 0.3298, 0.7445], ["O", 0.7608, 0.3537, 0.7896], ["O", 0.8968, 0.5776, 0.8491], ["Al", 0.7957, 0.3398, 0.7484], ["O", 0.5228, 0.2327, 0.9061], ["O", 0.3001, 0.5053, 0.8546], ["O", 0.1762, 0.3313, 0.6705], ["O", 0.643, 0.3226, 0.9625], ["Sc", 0.1974, 0.0649, 0.8143], ["O", 0.1737, 0.1461, 0.9027], ["O", 0.9984, 0.9874, 0.671], ["O", 0.1578, 0.2307, 0.8368], ["O", 0.8635, 0.9902, 0.9058], ["O", 0.4569, 0.337, 0.7212], ["Sc", 0.6868, 0.2095, 0.9292], ["O", 0.5412, 0.4587, 0.8483], ["Sc", 0.3231, 0.8255, 0.6993], ["O", 0.0356, 0.0096, 0.7838], ["O", 0.5003, 0.0101, 0.6716], ["Sc", 0.9718, 0.609, 0.9332], ["Sc", 0.6682, 0.8976, 0.8796], ["O", 0.4957, 0.792, 0.8442], ["Sc", 0.3153, 0.6868, 0.8738], ["O", 0.0058, 0.5002, 0.9634], ["Al", 0.3646, 0.8462, 0.9386], ["Sc", 0.1593, 0.0114, 0.7013], ["Sc", 0.6512, 0.8877, 0.759], ["Sc", 0.4313, 0.0483, 0.7625], ["O", 0.7244, 0.7458, 0.8464], ["O", 0.0861, 0.5819, 0.7888], ["O", 0.5231, 0.9485, 0.784], ["Sc", 0.8323, 0.8262, 0.9343], ["O", 0.6682, 0.701, 0.9053], ["O", 0.1631, 0.3234, 0.9622], ["O", 0.8199, 0.5074, 0.7343], ["O", 0.037, 0.9318, 0.845], ["O", 0.6402, 0.179, 0.7325], ["Sc", 0.7714, 0.1683, 0.8173], ["Al", 0.915, 0.5152, 0.8093], ["Sc", 0.0119, 0.19, 0.934], ["O", 0.3263, 0.1756, 0.6715], ["O", 0.1066, 0.616, 0.8932], ["Sc", 0.527, 0.6285, 0.8212], ["O", 0.3461, 0.6863, 0.9616], ["O", 0.0064, 0.2783, 0.8931], ["Sc", 0.9621, 0.6231, 0.6989], ["O", 0.3353, 0.0072, 0.7213], ["O", 0.1758, 0.1848, 0.7245], ["O", 0.5015, 0.9975, 0.9603], ["O", 0.166, 0.3305, 0.7763], ["Sc", 0.6836, 0.0361, 0.698], ["O", 0.4174, 0.4435, 0.9094], ["Sc", 0.5137, 0.2124, 0.6983], ["O", 0.6665, 0.8376, 0.6717], ["O", 0.9902, 0.7969, 0.9086], ["O", 0.8464, 0.6673, 0.9616], ["Sc", 0.489, 0.6336, 0.9341]]}, "definitions": "The barrier for holes is the channel's valence edge less the insulator's, and that for electrons is the insulator's conduction edge less the channel's. By our own rule, the glass's valence edge passes over one filled level for every 20 anions, which in oxides usually puts it 0.2 to 0.7 eV under the highest, and with nitrogen can put it further. Its conduction edge passes over up to as many empty levels that are spread over fewer than ten atoms.", "run_times": ["r²SCAN and HSE06 on the channel's crystal (8 atoms): 8 s on 16 vCPUs (Intel Xeon).", "melt, quench and vibrations of the glass with PET-MAD, 6 runs (105 atoms): 1,690 to 1,758 s each on 4 vCPUs (AMD EPYC).", "r²SCAN relaxation of the glass in the DFT code, 6 runs (105 atoms): 90 to 302 s each on 16 vCPUs (AMD EPYC, Intel Xeon).", "levels of the glass in the DFT code, once with HSE06 and twice with dielectric-dependent PBE0, 6 runs (105 atoms): 228 to 776 s each on 16 vCPUs (AMD EPYC, Intel Xeon).", "melt and quench of the insulator on the channel with PET-MAD, 10 runs (280 atoms): 780 to 4,178 s each on 16 vCPUs (AMD EPYC).", "r²SCAN relaxation of the stack in the DFT code, 10 runs (376 atoms): 167 to 543 s each on 16 vCPUs (AMD EPYC, Intel Xeon)."]}